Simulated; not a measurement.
{"formula": "BiZnO3", "space_group": "R3", "property": "point defect", "of": {"defect": "Zn vacancy", "site": ["Zn", "3a", 0, 0, 0.771]}, "method": {"name": "HSE06 supercell at one k-point, with the atoms held where r²SCAN left them after a search in PBEsol, and corrected for its size", "program": "VASP 6.6.1, with our DFT code for the band gap and the permittivities, and pydefect 0.10.1 for the correction"}, "notes": ["VASP then ran HSE06 on four of the defect's structures and on the perfect cell, with the atoms held. Those are the states that were stable in r²SCAN or might become so, and the hybrid hasn't tested any other charge. The valence-band top is the perfect cell's highest level, moved by r²SCAN's step from its k-point to the true top, and the gap of 1.5 eV is HSE06's by our DFT code. These values leave out spin–orbit coupling, which hardly changes the ground state's gap.", "Only the nearest neighbours are listed, so longer bonds may be left out.", "The remaining notes are on the crystal's structure and ground state.", "The gap of an oxide of Zn, Cd, In or tetravalent Sn in r²SCAN is often half the real one."], "caution": "Some of these results are doubtful; see the notes after them.", "values": {"host_band_gap_eV": 1.47, "stable_charges": null, "transition_levels": [{"charges": "+4/+2", "above_valence_band_eV": null, "below_conduction_band_eV": null}, {"charges": "+2/-2", "above_valence_band_eV": null, "below_conduction_band_eV": null}]}, "structure": {"cell": {"a": 5.568, "c": 14.167}, "sites": [["Bi", "3a", 0, 0, 0], ["Bi", "3a", 0, 0, 0.2759], ["Zn", "3a", 0, 0, 0.4895], ["Zn", "3a", 0, 0, 0.771], ["O", "9b", 0.0138, 0.3126, 0.8756], ["O", "9b", 0.0292, 0.6181, 0.0458]], "relaxed_in": "r²SCAN", "starting_structure": "a calculated one from the Alexandria database"}, "ground_state": {"method": "r²SCAN", "program": "our DFT code", "energy_above_hull_meV_per_atom": 116, "magnetic_order": "none"}, "notes_on_the_results": {"notes": ["Charges from +4 to −2 were calculated, in a supercell of 60 atoms whose images lie 9.7 Å apart. There, at one mean-value k-point, away from Γ, VASP relaxed 23 defect structures with PBEsol, and then, with r²SCAN, the best at each charge that the defect held. A relaxation stops, often at its first step in the second functional, once it is predicted to gain under 4 meV more in the first or 8 meV in the second, and that gain is counted. One that runs out of steps may have up to 50 meV left. The size correction (after Kumagai and Oba) uses a static permittivity of 24 to 29 by axis. Of two sites it is on the one that is lowest at a charge of 0, by 0.16 eV in PBEsol. Its other charges were started only there, and on another site its levels may differ.", "As the Fermi level rises through the gap, the defect's charge seems to go from +4 to +2, then −2. (+4/+2) isn't settled: at a charge of +3, its electron might trap itself in so polar a crystal, and no distortion that would trap it was calculated. Whatever that state's energy, the charges +4 and +2 cross 0.71 eV above the valence-band top and 0.76 eV below the conduction-band bottom. The charge of +2 may not be stable at all, since the state at a charge of +3 may lie lower. (+2/−2) isn't settled: at a charge of +1, its electron might trap itself in so polar a crystal, and no distortion that would trap it was calculated. Whatever that state's energy, the charges +2 and 0 cross 0.96 eV above the valence-band top and 0.51 eV below the conduction-band bottom. The charge of +2 may not be stable at all, since the state at a charge of −1 may lie lower. The charge of −2 may not be stable at all, since the state at a charge of +1 may lie lower.", "Counting from the valence-band top, the study from r²SCAN's energies, in the same gap, has (+4/−2) unsettled at 0.79 eV.", "At a charge of −2, one Bi atom nearby moves 1.0 Å towards the site, and then has 6 O at 2.27 to 2.52 Å, while 3 other Bi atoms move 0.7 to 0.9 Å towards the site, and 10 atoms have between them formed 7 Bi–O bonds of 2.26 to 2.52 Å. At a charge of +2, its 6 nearest O (at first 2.02 to 2.26 Å away) move by up to 0.2 Å outwards. At a charge of +4, its 6 nearest O (at first 2.02 to 2.26 Å away) move by up to 0.3 Å outwards.", "These further numbers aren't settled. By HSE06's own states, at +4, +2, 0 and −2, (+2/−2) lies 0.72 eV above the valence-band top.", "The study in r²SCAN has these doubts, which the hybrid hasn't tested. Two or more of the vacancy's holes can bond the anions around it in many ways, and the search began from few of those. In our tests on cations' vacancies a wider one lowered some states by over 1 eV, and changed the stable charges of 25 of 38, mostly by adding a positive one low in the gap. So at the charges that hold that many holes the energy may be too high, and a stable charge or a level may be missing or wrong. A separate search, for the crystal's doping limits, found this defect lower, with a formation energy at the valence-band top of 4.82 eV at a charge of −4, though perhaps on another site. So a stable charge or a level may be missing or wrong here.", "The remaining notes are on the crystal's structure and ground state.", "Another structure of this formula, one from the Materials Project in space group P2_1/c, lies 21 meV per atom below the crystal."], "on_the_method": {"known_error": "This sort of defect wasn't checked systematically, but donors' levels deeper than 0.1 eV were 0.3 eV from measured ones on average, and anion vacancies' 0.5 eV."}}, "run_times": {"this_property": ["Our DFT code, r²SCAN single point (10 atoms, 4×4×4 k-mesh): 6 s on 4 vCPUs (Intel Xeon 6975P-C).", "Our DFT code, HSE06 single point with band energies (10 atoms, 5×5×5 k-mesh, bands at 2 k-points): 54 s on 16 vCPUs (AMD EPYC).", "Our DFT code, r²SCAN single point with band energies (10 atoms, 196 k-points, bands at 4 k-points): 9 s on 4 vCPUs (AMD EPYC).", "Our DFT code, r²SCAN DFPT Γ-point phonons, permittivity and Born charges with their ground state (10 atoms, 6×6×6 k-mesh, further k-points of its own for the field's response): 31 s on 16 vCPUs (AMD EPYC).", "pydefect, finite-size charge corrections, 28 runs: 2 to 3 s each on 4 vCPUs, summing to 71 s.", "Its runs, timed or not, include those on the perfect crystal, and the semilocal search for the defect's structures."]}}